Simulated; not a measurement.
{"formula": "PrTl3", "space_group": "Pm-3m", "property": "relaxed structure and formation energy", "method": {"name": "r²SCAN", "program": "our DFT code", "known_error": "On compounds of trivalent lanthanides with 4f in the core in our tests, it missed measured volumes by 1.5% and five formation enthalpies by 0.1 eV per atom on average. Its competing phases and elements may have used one too. Put on one zero, their energies agreed within 0.13 meV per atom in nine of ten, but about one magnetic run in fifty ended in another state."}, "notes": ["A learned potential took the relaxation's first steps, and DFT finished it. No distortion of lower symmetry was looked for, except any that an order of spins or orbitals brings, so the crystal may be unstable against one.", "The values with spin–orbit coupling rest on a further run, with no atom moved. All the others leave it out. In our tests on six compounds, our DFT code and VASP differed by 0.01 eV per atom on average in the coupling's effect on the formation energy. The coupling's change in the states at the Fermi level is from a coarse mesh of k-points, which in our tests left it up to 0.06 per eV per atom off.", "The hull is built from a list of measured and predicted phases of these elements, in the same method. Most of those were relaxed by a learned potential and then loosely by DFT, which in a few left the potential's cell as it was.", "The states at the Fermi level are averaged over about 0.1 eV.", "The formation energy is relative to double hcp Pr and hcp Tl.", "Pr is calculated as trivalent, with its 4f electrons held in the core, so their moment and levels are left out. Its PAW file is pslibrary's, regenerated with an added f projector that was set by agreement with VASP.", "Holding 4f in the core leaves false steps in formation energy from one lanthanide to the next. The energy above the hull mostly cancels these steps. A frozen 4f shell overstates the lanthanides' contraction. In our r²SCAN tests against measured cells, insulators' volumes were typically 2% too large with Pr or Nd and 1 to 2% too small with Dy to Tm, against 0.5% too large with Y, La or Lu.", "Its values with spin–orbit coupling are our DFT code's without it, plus the changes that VASP finds in r²SCAN, since our DFT code can't add it with our PAW files that hold 4f electrons in the core."], "caution": "Some of these results are doubtful; see the notes after them.", "values": {"formation_energy_eV_per_atom": -0.401, "energy_above_hull_meV_per_atom": 0, "band_gap_eV": 0.0, "states_at_fermi_level_per_eV_per_atom": 0.47, "unenhanced_sommerfeld_coefficient_mJ_per_K2_per_mol_of_atoms": 1.12, "density_g_per_cm3": 11.19, "volume_Å3_per_atom": 27.97, "magnetic_order_without_4f_moments": "none", "formation_energy_with_spin_orbit_eV_per_atom": -0.429, "band_gap_with_spin_orbit_eV": 0.0, "states_at_fermi_level_with_spin_orbit_per_eV_per_atom": 0.59, "dimensions_of_bonding": 3, "is_polar": false, "nearest_neighbours_Å": {"Pr–Tl": 3.41}, "neighbours": {"Pr": "12 Tl at 3.41 Å [cuboctahedron]", "Tl": "4 Pr at 3.41 Å and 8 Tl at 3.41 Å [cuboctahedron]"}, "lowest_mixture_of_other_formulas": [{"formula": "Pr3Tl5", "space_group": "Cmcm", "share_of_atoms": 0.667, "formation_energy_eV_per_atom": -0.509, "structure_is_from": "the Materials Project"}, {"formula": "Tl", "share_of_atoms": 0.333}], "energy_above_that_mixture_meV_per_atom": -62}, "measured": ["Measured at an unlisted temperature: a = 4.752 Å (Delfino et al., Journal of the Less-Common Metals 79, 47, 1981; COD 1537772). The relaxed volume is 4.3% larger.", "Measurements find no magnetic order, down to 3 mK, by nuclear adiabatic demagnetisation (Andres and Bucher, Physical Review Letters, 1970). The calculation holds the 4f electrons of Pr in the core, and so leaves out their moments.", "Measured: formation enthalpy -43.77 kcal/mol (AuCu3 type, 298 K, DTA).", "Measured: volume 26.83 Å³/atom (diffraction)."], "structure": {"cell": {"a": 4.819}, "sites": [["Pr", "1a", 0, 0, 0], ["Tl", "3c", 0, 0.5, 0.5]], "relaxed_in": "r²SCAN", "before_relaxation": {"source": "a measured one from the Crystallography Open Database", "space_group": "Pm-3m", "cell": {"a": 4.752}, "sites": [["Pr", "1a", 0, 0, 0], ["Tl", "3c", 0, 0.5, 0.5]]}}, "notes_on_the_results": {"notes": ["Learned potentials relaxed some other structures of this formula and put them higher, and DFT didn't calculate them, so one may still be lower. The nearest is in space group P6_3/mmc, and is estimated to lie about 55 meV per atom higher.", "The relaxed crystal is itself among the listed phases, one from the Materials Project, and the Materials Project or the COD lists a sample in its space group.", "No lower state came from starting with parallel or opposed spins."]}, "run_times": {"relaxation_and_ground_state": ["Our DFT code, r²SCAN single point, 9 runs: from 5 s (4 atoms, 250 k-points, light settings) to 12 s (8 atoms, 250 k-points, spin-polarised, light settings) on 4 vCPUs (AMD EPYC), summing to 68 s.", "Our DFT code, r²SCAN relaxation, 2 runs (4 atoms, 4 steps): 6 s (500 k-points) and 12 s (2,048 k-points) on 4 vCPUs (AMD EPYC).", "Our DFT code, r²SCAN single point with band energies (4 atoms, 500 k-points, bands at 85 k-points): 8 s on 4 vCPUs (AMD EPYC)."]}}